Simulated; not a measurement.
{"film": "amorphous In–Ga–Zn oxide (In:Ga:Zn = 2:1:1)", "defect": "one added H", "method": "Plane-wave PAW DFT in VASP 6.6.1, with the potentials In_d, Ga_d_GW, Zn, O and H, at 450 eV, in a periodic amorphous cell of about 72 metal atoms, made self-consistent at the one k-point (¼, ¼, ¼). Each run begins with a rough one in PBEsol, which in a charged cell gives a BRMIX warning, as it starts from neutral atoms. Every run is a single point at a structure that r²SCAN relaxed in our DFT code, in a cell that a learned potential had quenched. A defect's structure is a minimum from a search about one site. It needn't be the lowest there, nor its charge the stable one. The cell has one defect for about 100 O, and a uniform background cancels any charge. Its O are matched to the perfect film's by the least movement, which also names any vacant site, and a distance from the defect is from the nearest of that site and its H. The O K edge is the absorption of X-rays by one O's 1s electron, in the dipole approximation, as the mean of three polarisations. The cell is made self-consistent, without spin, with a whole 1s electron or half of one taken from that O and from the cell, in the meta-GGA r²SCAN or LAK. With that density held, the empty levels are found at four special k-points. A line's energy is its level, plus the cost in total energy of the whole hole in the same functional, plus one constant for each method, which puts crystalline ZnO's highest peak at 537.6 eV, the median of seven published spectra, which span 1.1 eV. Lines are Gaussians, 1 eV wide at half height, and there are no vibrations or excitations of a second electron. Everything is for 528 to 548 eV. The edge is where the cross-section first reaches 0.25 Mb, the mean energy is weighted by it, and a peak is a maximum that stands out by 3% of the highest. An initial-state shift is the depth of r²SCAN's 1s level with no hole, less the mean in the perfect cell. For that, the levels of the half of the atoms that lie furthest from the defect are aligned with the perfect cell's. The O is the hydroxyl's, or at a vacancy the one within 4 Å whose level the vacancy changes most, up or down. It's compared with the O at the same site of the perfect film. A film's spectrum would be the mean over all its O. The initial-state shifts aren't corrected for the charged defect's periodic images or background. In, Ga and Zn count as bonded to O within 2.65, 2.35 and 2.5 Å, and to H within 2.45, 2.2 and 2.25, and H to O within 1.3.", "film's_making": "The film is modelled by 8 cubic, periodic and stoichiometric cells of 171 atoms, with no surface and no hydrogen of their own. A learned potential cooled each from a melt, at 10 K/ps from 1,900 to 700 K, at no pressure. r²SCAN relaxed the cells to zero pressure, though a cube keeps a shear stress of about 1 GPa, and aged them: it put a vacancy (neutral, and +2) or a proton at each O, or a hydride beside each metal atom, relaxed, undid that and relaxed again, and kept any form that was over 0.04 eV lower with no O–O or metal–metal bond. A wider search can still find lower ones. A sputtered or ALD film isn't made so, and its structure may differ.", "known_errors": "At three sites in r²SCAN with a whole hole, a 3×3×3 mesh in place of the four k-points changed the cross-section by 1% on average, and moved the edge and peaks by at most 0.1 eV, though a faint peak can come or go. No larger cell was tried, and no second code has repeated a spectrum.", "lab_check": "Six measured peaks of crystalline β-Ga₂O₃, In₂O₃ and Mg(OH)₂ were compared with our nearest ones. On the scale that we had fixed beforehand, from the highest peaks of ZnO and MgO, r²SCAN's with a whole hole were 1.0 eV off on average, or 30% of the peaks' spacing, which misses our bar of 15%. That matched different peaks of MgO, so after seeing the spectra we set the scale here on ZnO alone. On it the miss is 0.5 eV (15%) with a whole hole in either functional, which is no fresh test. Half a hole does as well on the oxides, but gives no separate first peak in the hydroxide. The heights weren't checked, and we found no measured spectrum of a film like these or of a defect.", "series": "O K edges: added H atoms in amorphous In–Ga–Zn oxide (In:Ga:Zn = 2:1:1)", "cell": {"name": "cell 1, site 85", "atoms_with_no_defect": "In36 Ga18 Zn18 O99", "side_Å": 13.07, "film's_density_g/cm³": 6.1}, "charge": "+1", "hydrogen_is": "a hydroxyl", "atoms_within_4_Å_of_the_defect_or_described_below,_by_their_numbers_in_this_cell,_xyz_in_Å": "H 171: 0.00 0.00 0.00; O 72: -0.24 0.55 0.78; O 80: -0.19 -1.42 -1.23; In 22: -0.93 -1.04 2.10; Ga 45: -2.02 -1.35 -1.06; O 114: -2.34 0.49 -1.20; In 24: -1.86 2.02 0.08; In 27: 1.37 2.27 0.91; O 141: 0.86 -2.11 1.77; O 145: 2.55 0.58 1.48; O 98: -2.14 -2.10 0.63; O 88: 2.43 -1.91 -0.36; In 20: 0.69 -3.04 -0.18; Zn 54: 0.61 -1.17 -2.91; Ga 43: 2.70 -1.30 1.37; O 147: -0.19 3.38 0.15; O 85: 2.07 2.47 -1.19; O 139: -2.08 2.40 2.12; O 75: -2.81 -0.56 2.74", "O": "atom 72", "is": "a hydroxyl's O", "neighbours_(and_how_many_O_each_metal_has)": "In at 2.17 Å (5 O), In at 2.29 Å (6 O), In at 2.37 Å (6 O); H at 0.986 Å", "from_the_defect_Å": 0.99, "in_the_perfect_film": "In at 2.05 Å (5 O), In at 2.14 Å (6 O), In at 2.20 Å (6 O)", "moved_from_there_Å": 0.62, "initial-state_shift_in_r²SCAN_eV": 1.07, "of_which_the_change_from_the_perfect_film_eV": 1.43, "absorption_in_the_perfect_film": {"cross-section_in_Mb_at_every_0.5_eV_from_528_eV": {"r²SCAN, whole hole": "0.00 0.00 0.00 0.00 0.02 0.06 0.17 0.33 0.56 0.86 1.14 1.13 0.84 0.60 0.51 0.49 0.49 0.52 0.56 0.59 0.58 0.59 0.60 0.61 0.65 0.65 0.61 0.54 0.45 0.37 0.32 0.33 0.35 0.35 0.37 0.39 0.37 0.34 0.33 0.31 0.31", "r²SCAN, half a hole": "0.00 0.00 0.00 0.01 0.04 0.10 0.20 0.34 0.52 0.83 1.21 1.29 1.02 0.76 0.63 0.60 0.61 0.64 0.66 0.63 0.63 0.68 0.72 0.77 0.82 0.82 0.79 0.70 0.54 0.43 0.41 0.42 0.41 0.42 0.44 0.43 0.41 0.39 0.36 0.35 0.36", "LAK, whole hole": "0.00 0.00 0.00 0.00 0.02 0.08 0.19 0.35 0.59 0.88 1.13 1.10 0.81 0.59 0.51 0.47 0.46 0.48 0.52 0.54 0.54 0.54 0.56 0.57 0.62 0.64 0.61 0.54 0.45 0.37 0.32 0.33 0.36 0.36 0.37 0.39 0.36 0.33 0.31 0.30 0.30"}, "peaks_in_eV_(and_Mb)": {"r²SCAN, whole hole": "533.2 (1.18), 540.2 (0.66), 545.5 (0.39)", "r²SCAN, half a hole": "533.3 (1.31), 536.9 (0.66), 540.1 (0.83)", "LAK, whole hole": "533.2 (1.16), 540.4 (0.64), 545.4 (0.39)"}, "edge_eV": {"r²SCAN, whole hole": 531.28, "r²SCAN, half a hole": 531.21, "LAK, whole hole": 531.21}, "mean_energy_eV": {"r²SCAN, whole hole": 538.27, "r²SCAN, half a hole": 538.38, "LAK, whole hole": 538.23}}, "absorption_with_the_defect": {"cross-section_in_Mb_at_every_0.5_eV_from_528_eV": {"r²SCAN, whole hole": "0.00 0.00 0.00 0.00 0.00 0.00 0.00 0.00 0.02 0.07 0.19 0.35 0.55 0.74 0.86 0.91 0.96 1.17 1.22 1.09 0.94 0.86 0.86 0.88 0.86 0.79 0.67 0.57 0.54 0.47 0.42 0.38 0.34 0.31 0.30 0.32 0.34 0.35 0.34 0.33 0.30", "r²SCAN, half a hole": "0.00 0.00 0.00 0.00 0.00 0.00 0.00 0.01 0.03 0.10 0.21 0.36 0.51 0.65 0.75 0.75 0.71 0.72 0.77 0.86 0.97 1.09 1.13 1.14 1.21 1.19 1.03 0.91 0.81 0.69 0.60 0.51 0.42 0.38 0.39 0.42 0.43 0.43 0.41 0.36 0.34", "LAK, whole hole": "0.00 0.00 0.00 0.00 0.00 0.00 0.00 0.00 0.02 0.07 0.18 0.34 0.54 0.74 0.86 0.95 1.03 1.17 1.18 1.06 0.89 0.79 0.78 0.80 0.82 0.78 0.67 0.56 0.53 0.50 0.45 0.40 0.36 0.32 0.30 0.31 0.34 0.34 0.34 0.32 0.30"}, "peaks_in_eV_(and_Mb)": {"r²SCAN, whole hole": "536.8 (1.24), 546.3 (0.35)", "r²SCAN, half a hole": "535.2 (0.76), 540.2 (1.23), 546.3 (0.44)", "LAK, whole hole": "536.7 (1.20), 540.0 (0.82), 546.4 (0.34)"}, "edge_eV": {"r²SCAN, whole hole": 533.2, "r²SCAN, half a hole": 533.13, "LAK, whole hole": 533.24}, "mean_energy_eV": {"r²SCAN, whole hole": 539.19, "r²SCAN, half a hole": 539.83, "LAK, whole hole": 539.2}}, "change_from_the_perfect_film_eV": {"edge": {"r²SCAN, whole hole": 1.93, "r²SCAN, half a hole": 1.92, "LAK, whole hole": 2.03}, "mean energy": {"r²SCAN, whole hole": 0.92, "r²SCAN, half a hole": 1.45, "LAK, whole hole": 0.96}}, "run_times": ["r²SCAN ground state, with core levels and field gradients, in VASP, 2 runs (171 to 172 atoms): 657 to 1,281 s each on 16 vCPUs (AMD EPYC, Intel Xeon).", "r²SCAN single point with a core hole, and its absorption at that density, in VASP, 2 runs (171 to 172 atoms): 2,075 to 2,795 s each on 16 vCPUs (AMD EPYC).", "r²SCAN single point with half a core hole, and its absorption at that density, in VASP, 2 runs (171 to 172 atoms): 1,698 to 2,017 s each on 16 vCPUs (Intel Xeon).", "LAK single point with a core hole, and its absorption at that density, in VASP, 2 runs (171 to 172 atoms): 2,014 to 2,495 s each on 16 vCPUs (Intel Xeon).", "LAK ground state, with core levels and field gradients, in VASP, 2 runs (171 to 172 atoms): 1,102 to 1,118 s each on 16 vCPUs (AMD EPYC)."]}